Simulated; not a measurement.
{"step": "chain-C6* → CCCCC* + C*", "abbreviations": {"chain-C6": "a chain of bare carbon atoms, C6"}, "face": "CsCl-type RuSi(110)", "about": "Part of a survey of atoms and small clusters of C, B, Si and P, some with N or O, which a precursor or co-reactant might leave in the thermal atomic layer deposition of RuSi on itself. The slab was cut from the crystal at rev-vdW-DF2's lattice (a = 2.931 Å), and is 6.3 Å thick, with its lowest 50% of atoms held and Ru and Si outermost. In rev-vdW-DF2 it had the lowest surface energy of 8 endings of 5 low-index faces that aren't polar, each in its smallest cell, at chemical potentials midway between those of the film's equilibria with its two neighbouring solids. In rev-vdW-DF2's tests of this slab with Cl, CO and an adatom, a finer k-mesh than the energies' moved an energy of adsorption by up to 0.03 eV (1.5%), a wider cell (where the site was the same) by 0.02 eV (1.1%), and more held layers by 0.04 eV (2.2%), where the percentages are of those energies' mean size. The film is taken to be this form of the crystal, though it may grow in another, or be amorphous.", "method": "Plane-wave PAW DFT in our DFT code. rev-vdW-DF2 made the structures and vibrations, from starts that learned potentials proposed, and r²SCAN+rVV10, optB88-vdW and RPBE are single points on those structures. optB88-vdW is close kin to rev-vdW-DF2, so their agreement shows little, and RPBE has no dispersion, so it binds large fragments too weakly. A star marks what is adsorbed. Each fragment is alone in its cell on a clean face, where a film that grows is crowded and rough. Energies are electronic, with no zero-point energy unless they say so. The slab is Ru32Si32, with its lowest 32 atoms held, in a cell of 0.97 nm² by 22.5 Å, with a dipole correction. Its k-mesh is 2×2 shifted for structures and 3×3 for energies, which are extrapolated from a Gaussian smearing of 0.2 eV. Each energy had a search for lower electronic states. rev-vdW-DF2's also tested for a magnet, and the other methods have spin only where it found one. Wavenumbers are with the slab held still, so by the reduced mass the stretch of a bond to one of its atoms is too low, by up to about half where that atom is much the lighter. Reactants and products are each at their lowest found, and apart, from runs that aren't among those timed here. Atoms count as bonded within 1.22 times the sum of their covalent radii plus 0.1 Å, and hollows of different stacking aren't told apart.", "search": "The learned potential PET-MAD began 18 scans and 40 guesses with the bonds half made, and refined the lowest, which it also tried at 24 other places. Another learned potential climbed from 32 copies of the lowest tops. DFT tried 4 of the lowest paths, and a lower one may exist. Moves between sites and conformers are taken to be faster than the step. One calculator jumped between all these structures, which is the likely cause of any warning on its trajectory's energy.", "known_errors": ["Against 15 barriers of small molecules on Ru, Rh, Ir and NiAl, derived from measurements (three are those of functionals that match molecular beams, one of them RPBE), the mean absolute error was 0.41 eV (46% of the mean size) in rev-vdW-DF2, 0.50 (55%) in r²SCAN+rVV10, 0.35 (39%) in optB88-vdW and 0.16 (18%) in RPBE. On average rev-vdW-DF2 put the 7 from the gas 0.56 eV (77%) too low, the 5 splittings on the surface 0.29 eV (31%) too low and the 3 recombinations 0.28 eV (22%) too high. In rev-vdW-DF2, 29 differences between them of over 0.2 eV (0.87 on average) were 58% off, and 86% had the right sign. So rev-vdW-DF2 missed our pass mark (0.2 eV and 25%, with differences under 50% off and 85% right in sign). RPBE met it. Trends between faces are barely tested. No measured case had a halogen, a precursor or a large ligand, or was on Mo or a silicide.", "No measured case had B, Si, P, a bare cluster or a C–C scission, and the error in an energy of formation grows with each atom.", "A random 162 steps were searched again on PET-MAD alone, about three times as hard and from another seed. In rev-vdW-DF2 its top was over 0.1 eV lower (about 14% of a typical barrier) in 24, and that much higher in 11. Only 10 of the lower ones were converged saddles that lead to the products, and those were at most 0.5 eV lower.", "As a test of the program alone, VASP made r²SCAN+rVV10 single points on the same structures for 1099 steps of smaller fragments without spin. Its barriers differed from our DFT code's by a mean 0.004 eV (0.6% of their mean size), and by at most 0.03."], "outcome": "The top is a saddle that was converged on DFT's forces, with a negative curvature along its mode. DFT relaxations from its two sides gave the structures before and after it. Those could stop at 0.05 eV/Å, so either may be a shelf and no true minimum.", "top_above_the_reactants_eV": {"rev-vdW-DF2": 2.03, "r²SCAN+rVV10": 2.15, "optB88-vdW": 1.95, "RPBE": 2.06, "range": "0.20 eV, 10% of their mean size (0.20 eV without RPBE)"}, "reaction_energy_eV": {"rev-vdW-DF2": 0.64, "r²SCAN+rVV10": 0.5, "optB88-vdW": 0.7, "RPBE": 0.83, "range": "0.33 eV, 49% of their mean size (0.20 eV without RPBE)", "signs": "agree"}, "rates": {"about": "By transition-state theory, at kT/h over the highest in free energy of the top and the two sides, with no tunnelling, diffusion or count of equivalent paths. Where two fragments meet, a constant is per site, and is to be multiplied by both coverages. The adsorbate's atoms vibrate harmonically on a rigid slab, with imaginary modes and those under 50 cm⁻¹ raised to that, which understates the entropy of what is loosely bound.", "°C": [200, 300, 400], "forward": {"rev-vdW-DF2_zero_point_change_to_the_top_eV": -0.06, "rev-vdW-DF2_prefactor_over_the_top_at_300_°C_per_s": "5.7e+12", "log10_rate_constant_per_s": {"rev-vdW-DF2": [-8.3, -4.6, -2.0], "r²SCAN+rVV10": [-9.5, -5.6, -2.8], "optB88-vdW": [-7.4, -3.8, -1.3], "RPBE": [-8.6, -4.8, -2.2], "range": [2.1, 1.8, 1.5], "range_without_RPBE": [2.1, 1.8, 1.5]}}, "backward": {"rev-vdW-DF2_zero_point_change_to_the_top_eV": -0.04, "rev-vdW-DF2_prefactor_over_the_top_at_300_°C_per_s": "5.4e+12", "log10_rate_constant_per_s": {"rev-vdW-DF2": [-1.7, 0.8, 2.6], "r²SCAN+rVV10": [-4.4, -1.4, 0.7], "optB88-vdW": [-0.2, 2.1, 3.7], "RPBE": [0.1, 2.3, 3.9], "range": [4.5, 3.7, 3.2], "range_without_RPBE": [4.2, 3.5, 3.0]}}}, "in_rev-vdW-DF2": {"apart": {"chain-C6*": "C to 2 Ru and 1 Si (×2); C to 1 Ru (×2)", "C*": "C to 3 Ru and 2 Si", "CCCCC*": "C to 2 Ru and 1 Si (×2); C to 1 Ru; C to 1 Si"}, "along_the_path": {"before": {"eV_against_the_top_on_the_structures_mesh": -1.08, "parting_C5–C6_Å": 1.45, "bonded": "C to 2 Ru and 1 Si (×2); C to 1 Ru; C to 1 Ru and 1 Si"}, "top": {"eV_against_the_top_on_the_structures_mesh": 0.0, "parting_C5–C6_Å": 2.16, "bonded": "C to 2 Ru and 1 Si (×2); C to 1 Ru; C to 1 Ru and 1 Si"}, "after": {"eV_against_the_top_on_the_structures_mesh": -0.24, "parting_C5–C6_Å": 2.87, "bonded": "C to 2 Ru and 1 Si (×2); C to 1 Ru; C to 1 Ru and 1 Si"}}, "at_the_top": {"bonds_to_the_slab_Å": {"C1–Si(s)": [1.87], "C1–Ru(s)": [2.15, 2.21], "C2–Ru(s)": [2.22], "C5–Si(s)": [1.88], "C5–Ru(s)": [2.3], "C6–Si(s)": [1.88], "C6–Ru(s)": [1.94, 2.01]}, "own_bonds_Å": {"C1–C2": 1.35, "C2–C3": 1.31, "C3–C4": 1.31, "C4–C5": 1.31}, "bader_charge_e": -2.95, "bader_charges_e": {"C1": -0.84, "C2": -0.24, "C3": 0.01, "C4": -0.2, "C5": -0.63, "C6": -1.05}, "work_function_eV": {"clean": 5.14, "with_it": 5.32}, "d_band_centre_of_the_bonded_atoms_when_clean_eV": -1.33, "largest_move_of_a_slab_atom_Å": 0.79, "wavenumbers_cm-1": "280i 143 198 233 313 347 379 397 418 441 476 505 519 576 891 1269 1704 1719", "structure_Å": "C1 0.00 0.00 1.20; C2 -0.46 -1.05 1.91; C3 -1.14 -2.00 2.50; C4 -2.06 -2.92 2.37; C5 -2.95 -3.79 1.95; C6 -2.23 -5.59 1.00; Si(s) -1.12 0.96 0.05; Ru(s) 0.01 -1.76 -0.15; Ru(s) 1.62 0.65 -0.05; Si(s) -4.37 -3.73 0.73; Ru(s) -1.97 -3.95 -0.12; Si(s) -0.77 -6.47 0.20; Ru(s) -3.66 -6.32 -0.10"}}, "notes_on_the_results": {"doubts": ["The top moves an atom of the slab by 0.79 Å, so it doesn't simply lie on the face as that was cut."]}, "run_times": ["a search for a fragment's poses with the learned potential PET-MAD (70 atoms): 269 s on 16 vCPUs (AMD EPYC).", "a search for a step's saddles with the learned potential PET-MAD (70 atoms): 349 s on 16 vCPUs (Intel Xeon).", "rev-vdW-DF2 search for a saddle and its ends in our DFT code, with the learned potential PET-MAD choosing the steps, 2 runs (70 atoms): 304 to 476 s each on 16 vCPUs (AMD EPYC).", "rev-vdW-DF2 relaxation of a slab in our DFT code (64 atoms): 22 s on 16 vCPUs (AMD EPYC).", "rev-vdW-DF2 single point on a slab in our DFT code, with a search for lower electronic states, 3 runs (64 to 70 atoms): 13 to 190 s each on 16 vCPUs (AMD EPYC).", "r²SCAN+rVV10 single point on a slab in our DFT code, with a search for lower electronic states, 2 runs (64 to 70 atoms): 57 to 81 s each on 16 vCPUs (AMD EPYC).", "optB88-vdW single point on a slab in our DFT code, with a search for lower electronic states, 2 runs (64 to 70 atoms): 25 to 48 s each on 16 vCPUs (AMD EPYC).", "RPBE single point on a slab in our DFT code, with a search for lower electronic states, 2 runs (64 to 70 atoms): 15 to 61 s each on 16 vCPUs (AMD EPYC, Intel Xeon).", "searches for saddles and their ends with a learned potential, and not DFT (70 atoms): 22 s on one shared H100.", "rev-vdW-DF2 force constants of an adsorbate by finite differences in our DFT code (70 atoms): 553 s on 16 vCPUs (Intel Xeon)."]}